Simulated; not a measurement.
{"formula": "Pd2In2Bi", "space_group": "P4/mbm", "property": "orbital make-up of the electronic states", "method": {"name": "r²SCAN, with Löwdin's projections of the states", "program": "our DFT code", "known_error": "In our tests on 61 crystals, our DFT code and VASP agreed within 0.05 eV on a centre and 1 point on a share nine times in ten, but another choice of orbitals often changes a share by 10 to 60% of itself, and typically moves a centre by 0.1 eV, or by 0.3 for an early metal's d and 0.7 for a metal's p."}, "notes": ["Our DFT code projects the states on free atoms' orbitals, made orthogonal by Löwdin's method, and our own script averages over energy, so counts and shares are approximate.", "A shell's centre is the mean energy of the middle 80% of its filled states, over all its element's atoms, and its marks are the means around their 10% and 90% points. Its count includes its share of the bonds, so a formally empty shell has one too.", "Energies are from the Fermi level, and states are counted down to −12 eV, or −17 for In 5s, In 5p, Bi 6s and Bi 6p. A shell may have gaps between its marks, so its centre is a mean and needn't be a level. Weight in a distant band can pull a mark far out, and the centre too.", "Densities of states are of both spins, and are converged to about 5%, except beside narrow peaks and in dips. Those at the Fermi level are averaged over about 0.1 eV, so beside a steep edge they take in its tail.", "The rest of the states lies in shells that aren't named, such as most elements' outer s, or in no orbital, as between the atoms. Most metals' empty p shells aren't projected on, so their neighbours' counts and shares take in part of that weight.", "These states are calculated without spin–orbit coupling, which would split Bi 6p and In 5p."], "structure": {"cell": {"a": 7.969, "c": 3.208}, "sites": [["Pd", "4g", 0.146, 0.646, 0], ["In", "4h", 0.3515, 0.8515, 0.5], ["Bi", "2a", 0, 0, 0]], "relaxed_in": "r²SCAN", "starting_structure": "a calculated one from the Alexandria database"}, "values": {"filled_shells": {"Pd 4d": {"electrons_per_atom": 9.4, "centre_eV": -3.27, "lower_mark_eV": -4.7, "upper_mark_eV": -2.1}, "In 5s": {"electrons_per_atom": 1.1, "centre_eV": -5.93, "lower_mark_eV": -8.3, "upper_mark_eV": -1.3}, "In 5p": {"electrons_per_atom": 2.0, "centre_eV": -3.76, "lower_mark_eV": null, "upper_mark_eV": -0.7}, "Bi 6s": {"electrons_per_atom": 1.8, "centre_eV": -10.61, "lower_mark_eV": -12.7, "upper_mark_eV": -3.1}, "Bi 6p": {"electrons_per_atom": 2.9, "centre_eV": -3.37, "lower_mark_eV": -7.3, "upper_mark_eV": -0.6}}, "states_at_the_fermi_level_per_eV_per_atom": 0.34, "mean_states_per_eV_per_atom_in_ranges_from_the_fermi_level": {"−1.5 to 0 eV": 0.39, "−0.3 to 0 eV": 0.39, "0 to 0.3 eV": 0.33, "0 to 1.5 eV": 0.38}, "shares_at_the_fermi_level_percent": {"In 5p": 28, "Bi 6p": 24, "Pd 4d": 20, "In 5s": 14, "Bi 6s": 3, "the rest": 10}, "states_at_the_fermi_level_per_eV_per_atom_of_its_element": {"Pd 4d": 0.17, "In 5s": 0.12, "In 5p": 0.24, "Bi 6s": 0.049, "Bi 6p": 0.42}}, "ground_state": {"method": "r²SCAN", "program": "our DFT code", "energy_above_hull_meV_per_atom": 124, "magnetic_order": "none"}, "notes_on_the_results": {"notes": ["Part of In 5p lies far down, among the s bands, which pull its lower mark down to −8.9 eV, so that isn't given as a value.", "Within 1.5 eV of the Fermi level the density of states, per eV and atom and averaged over about 0.1 eV, is highest (0.53) at the lower end of that range. Within 1.5 eV of the Fermi level it is lowest (0.29) at +0.30 eV."]}, "run_times": {"this_property": ["Our DFT code, r²SCAN single point with density of states (10 atoms, 275 k-points, 1,620-point k-mesh for the density of states): 20 s on 16 vCPUs (Intel Xeon)."]}}